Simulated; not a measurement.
{"film": "amorphous In–Ga oxide (In:Ga = 1:5)", "defect": "one added H", "method": "Plane-wave PAW DFT in VASP 6.6.1, with the potentials In_d, Ga_d_GW, Zn, O and H, at 450 eV, in a periodic amorphous cell of about 72 metal atoms, made self-consistent at the one k-point (¼, ¼, ¼). Each run begins with a rough one in PBEsol, which in a charged cell gives a BRMIX warning, as it starts from neutral atoms. Every run is a single point at a structure that r²SCAN relaxed in our DFT code, in a cell that a learned potential had quenched. A defect's structure is a minimum from a search about one site. It needn't be the lowest there, nor its charge the stable one. The cell has one defect for about 100 O, and a uniform background cancels any charge. Its O are matched to the perfect film's by the least movement, which also names any vacant site, and a distance from the defect is from the nearest of that site and its H. The O K edge is the absorption of X-rays by one O's 1s electron, in the dipole approximation, as the mean of three polarisations. The cell is made self-consistent, without spin, with a whole 1s electron or half of one taken from that O and from the cell, in the meta-GGA r²SCAN or LAK. With that density held, the empty levels are found at four special k-points. A line's energy is its level, plus the cost in total energy of the whole hole in the same functional, plus one constant for each method, which puts crystalline ZnO's highest peak at 537.6 eV, the median of seven published spectra, which span 1.1 eV. Lines are Gaussians, 1 eV wide at half height, and there are no vibrations or excitations of a second electron. Everything is for 528 to 548 eV. The edge is where the cross-section first reaches 0.25 Mb, the mean energy is weighted by it, and a peak is a maximum that stands out by 3% of the highest. An initial-state shift is the depth of r²SCAN's 1s level with no hole, less the mean in the perfect cell. For that, the levels of the half of the atoms that lie furthest from the defect are aligned with the perfect cell's. The O is the hydroxyl's, or at a vacancy the one within 4 Å whose level the vacancy changes most, up or down. It's compared with the O at the same site of the perfect film. A film's spectrum would be the mean over all its O. The initial-state shifts aren't corrected for the charged defect's periodic images or background. In, Ga and Zn count as bonded to O within 2.65, 2.35 and 2.5 Å, and to H within 2.45, 2.2 and 2.25, and H to O within 1.3.", "film's_making": "The film is modelled by 8 cubic, periodic and stoichiometric cells of 180 atoms, with no surface and no hydrogen of their own. A learned potential cooled each from a melt, at 10 K/ps from 1,900 to 700 K, at no pressure. r²SCAN relaxed the cells to zero pressure, though a cube keeps a shear stress of about 1 GPa, and aged them: it put a vacancy (neutral, and +2) or a proton at each O, or a hydride beside each metal atom, relaxed, undid that and relaxed again, and kept any form that was over 0.04 eV lower with no O–O or metal–metal bond. A wider search can still find lower ones. A sputtered or ALD film isn't made so, and its structure may differ.", "known_errors": "At three sites in r²SCAN with a whole hole, a 3×3×3 mesh in place of the four k-points changed the cross-section by 1% on average, and moved the edge and peaks by at most 0.1 eV, though a faint peak can come or go. No larger cell was tried, and no second code has repeated a spectrum.", "lab_check": "Six measured peaks of crystalline β-Ga₂O₃, In₂O₃ and Mg(OH)₂ were compared with our nearest ones. On the scale that we had fixed beforehand, from the highest peaks of ZnO and MgO, r²SCAN's with a whole hole were 1.0 eV off on average, or 30% of the peaks' spacing, which misses our bar of 15%. That matched different peaks of MgO, so after seeing the spectra we set the scale here on ZnO alone. On it the miss is 0.5 eV (15%) with a whole hole in either functional, which is no fresh test. Half a hole does as well on the oxides, but gives no separate first peak in the hydroxide. The heights weren't checked, and we found no measured spectrum of a film like these or of a defect.", "series": "O K edges: added H atoms in amorphous In–Ga oxide (In:Ga = 1:5)", "cell": {"name": "cell 1, site 114", "atoms_with_no_defect": "In12 Ga60 O108", "side_Å": 12.97, "film's_density_g/cm³": 5.5}, "charge": "+1", "hydrogen_is": "a hydroxyl", "atoms_within_4_Å_of_the_defect_or_described_below,_by_their_numbers_in_this_cell,_xyz_in_Å": "H 180: 0.00 0.00 0.00; O 121: -0.40 0.57 0.67; O 131: 0.21 -0.67 -2.16; Ga 19: -0.96 2.26 0.02; Ga 67: 0.10 0.05 2.53; O 132: 1.13 -1.39 1.81; Ga 36: -1.53 -1.08 -1.95; Ga 21: 0.73 1.11 -2.43; O 114: -2.69 -0.57 -0.58; O 149: -0.68 2.07 -1.78; Ga 33: 2.75 -1.00 0.98; O 135: 2.36 1.38 -1.53; O 168: 2.78 -1.31 -0.79; Ga 38: -2.81 -0.83 1.22; O 148: -1.65 -0.68 2.76; O 170: 0.64 1.84 2.72; O 74: 0.26 3.60 0.41; In 10: 1.67 -2.27 -2.45; O 79: 3.29 0.64 1.66; O 99: -2.62 2.58 0.68; O 147: -1.79 -2.90 -1.97; O 86: 0.87 -3.67 -1.14; O 173: -2.50 -2.68 1.53", "O": "atom 121", "is": "a hydroxyl's O", "neighbours_(and_how_many_O_each_metal_has)": "Ga at 1.89 Å (4 O), Ga at 2.00 Å (5 O); H at 0.967 Å", "from_the_defect_Å": 0.97, "in_the_perfect_film": "Ga at 1.85 Å (4 O), Ga at 1.93 Å (5 O), Ga at 1.96 Å (5 O)", "moved_from_there_Å": 0.65, "initial-state_shift_in_r²SCAN_eV": 0.98, "of_which_the_change_from_the_perfect_film_eV": 1.25, "absorption_in_the_perfect_film": {"cross-section_in_Mb_at_every_0.5_eV_from_528_eV": {"r²SCAN, whole hole": "0.00 0.00 0.00 0.00 0.00 0.00 0.01 0.03 0.09 0.20 0.40 0.85 1.30 1.32 1.02 0.82 0.80 0.79 0.70 0.65 0.61 0.56 0.48 0.43 0.39 0.44 0.60 0.70 0.69 0.63 0.54 0.49 0.55 0.57 0.50 0.42 0.40 0.41 0.40 0.38 0.36", "r²SCAN, half a hole": "0.00 0.00 0.00 0.00 0.00 0.00 0.02 0.05 0.09 0.16 0.31 0.61 0.96 1.16 1.12 1.08 1.09 0.97 0.81 0.77 0.78 0.71 0.61 0.52 0.47 0.53 0.66 0.81 0.87 0.78 0.63 0.62 0.68 0.66 0.59 0.54 0.52 0.50 0.46 0.44 0.45", "LAK, whole hole": "0.00 0.00 0.00 0.00 0.00 0.00 0.01 0.03 0.11 0.22 0.46 0.92 1.32 1.28 0.99 0.79 0.77 0.74 0.66 0.62 0.59 0.51 0.42 0.38 0.36 0.41 0.55 0.67 0.69 0.63 0.54 0.50 0.54 0.55 0.46 0.40 0.39 0.40 0.41 0.38 0.36"}, "peaks_in_eV_(and_Mb)": {"r²SCAN, whole hole": "534.2 (1.38), 541.6 (0.70), 544.4 (0.58)", "r²SCAN, half a hole": "534.6 (1.17), 541.9 (0.87), 544.1 (0.68)", "LAK, whole hole": "534.2 (1.36), 541.8 (0.70), 544.3 (0.56)"}, "edge_eV": {"r²SCAN, whole hole": 532.66, "r²SCAN, half a hole": 532.85, "LAK, whole hole": 532.58}, "mean_energy_eV": {"r²SCAN, whole hole": 539.12, "r²SCAN, half a hole": 539.51, "LAK, whole hole": 539.06}}, "absorption_with_the_defect": {"cross-section_in_Mb_at_every_0.5_eV_from_528_eV": {"r²SCAN, whole hole": "0.00 0.00 0.00 0.00 0.00 0.00 0.00 0.00 0.00 0.01 0.04 0.12 0.27 0.46 0.84 1.47 1.59 1.26 1.02 0.90 0.90 0.83 0.73 0.66 0.67 0.73 0.71 0.59 0.52 0.55 0.59 0.53 0.41 0.39 0.46 0.52 0.54 0.54 0.50 0.48 0.51", "r²SCAN, half a hole": "0.00 0.00 0.00 0.00 0.00 0.00 0.00 0.00 0.00 0.01 0.02 0.06 0.12 0.21 0.43 0.73 0.93 1.04 1.06 1.08 1.12 1.05 1.00 0.94 0.92 0.95 0.89 0.75 0.67 0.72 0.81 0.71 0.58 0.55 0.58 0.59 0.60 0.60 0.60 0.64 0.65", "LAK, whole hole": "0.00 0.00 0.00 0.00 0.00 0.00 0.00 0.00 0.00 0.01 0.06 0.18 0.34 0.53 0.88 1.42 1.49 1.19 0.98 0.89 0.88 0.79 0.70 0.63 0.63 0.70 0.68 0.57 0.50 0.51 0.55 0.54 0.44 0.40 0.46 0.51 0.52 0.52 0.49 0.48 0.50"}, "peaks_in_eV_(and_Mb)": {"r²SCAN, whole hole": "535.8 (1.63), 540.6 (0.74), 543.0 (0.59), 546.3 (0.54)", "r²SCAN, half a hole": "537.9 (1.13), 540.5 (0.95), 543.0 (0.81)", "LAK, whole hole": "535.8 (1.54), 540.6 (0.70), 543.2 (0.56), 546.0 (0.52)"}, "edge_eV": {"r²SCAN, whole hole": 533.95, "r²SCAN, half a hole": 534.64, "LAK, whole hole": 533.74}, "mean_energy_eV": {"r²SCAN, whole hole": 539.82, "r²SCAN, half a hole": 540.67, "LAK, whole hole": 539.76}}, "change_from_the_perfect_film_eV": {"edge": {"r²SCAN, whole hole": 1.29, "r²SCAN, half a hole": 1.79, "LAK, whole hole": 1.16}, "mean energy": {"r²SCAN, whole hole": 0.7, "r²SCAN, half a hole": 1.16, "LAK, whole hole": 0.71}}, "run_times": ["r²SCAN ground state, with core levels and field gradients, in VASP, 2 runs (180 to 181 atoms): 590 to 686 s each on 16 vCPUs (AMD EPYC, Intel Xeon).", "r²SCAN single point with a core hole, and its absorption at that density, in VASP, 2 runs (180 to 181 atoms): 2,595 to 3,058 s each on 16 vCPUs (AMD EPYC).", "r²SCAN single point with half a core hole, and its absorption at that density, in VASP, 2 runs (180 to 181 atoms): 1,725 to 2,326 s each on 16 vCPUs (AMD EPYC, Intel Xeon).", "LAK single point with a core hole, and its absorption at that density, in VASP, 2 runs (180 to 181 atoms): 1,886 to 3,283 s each on 16 vCPUs (AMD EPYC).", "LAK ground state, with core levels and field gradients, in VASP, 2 runs (180 to 181 atoms): 637 to 731 s each on 16 vCPUs (AMD EPYC, Intel Xeon)."]}